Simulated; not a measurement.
{"series": "CCHCHCHC*, on the clean faces of conductors", "what_changes": "the face", "about": "These values are gathered from the members' own records, and the series may have further members that aren't given here. A pair of members is compared in the methods that have both. The methods disagree on it if two put it in opposite orders, each by more than any stated margin, and it's otherwise too close to tell if one is within that margin. Signs are counted likewise. A percentage is null where the mean size is within the margin. Agreement between methods doesn't show that they're right.", "quantities": [{"quantity": "the energy of 5 CH4(g) → CCHCHCHC* + 8.5 H2(g), in eV", "methods_and_checks": ["Plane-wave PAW DFT. rev-vdW-DF2 made the structures and vibrations, from starts that learned potentials proposed, and r²SCAN+rVV10, optB88-vdW and RPBE are single points on those structures. optB88-vdW is close kin to rev-vdW-DF2, so their agreement shows little, and RPBE has no dispersion, so it binds large fragments too weakly. A star marks what is adsorbed. Each fragment is alone in its cell on a clean face, where a film that grows is crowded and rough. Energies are electronic, with no zero-point energy unless they say so. Against 9 binding energies of H, O and small molecules on Ru, Rh and Ir, derived from measurements, the mean absolute error was 0.33 eV (29% of the mean size) in rev-vdW-DF2, 0.49 (43%) in r²SCAN+rVV10, 0.33 (29%) in optB88-vdW and 0.29 (25%) in RPBE. In rev-vdW-DF2, all of them were too strong. RPBE's error is mostly that of NH₃ and two alkanes, which it binds too weakly or not at all. In rev-vdW-DF2, 7 differences between them of over 0.2 eV (0.61 on average) were 25% off, and 100% had the right sign. So rev-vdW-DF2 missed our pass mark (0.2 eV and 25%, with differences under 50% off and 85% right in sign). Trends between faces are barely tested. No measured case had a halogen, a precursor or a large ligand, or was on Mo or a compound."], "members": [{"member": "Al₃Sc(111)", "rev-vdW-DF2": 6.02, "r²SCAN+rVV10": 6.81, "optB88-vdW": 5.83, "RPBE": 7.43}, {"member": "Al₃Ta(110)", "rev-vdW-DF2": 6.56, "r²SCAN+rVV10": 7.42, "optB88-vdW": 6.4, "RPBE": 7.96}, {"member": "Al₃Ti(110)", "rev-vdW-DF2": 6.2, "r²SCAN+rVV10": 7.04, "optB88-vdW": 6.14, "RPBE": 7.89}, {"member": "C49-TiSi₂(021)", "rev-vdW-DF2": 5.85, "r²SCAN+rVV10": 6.55, "optB88-vdW": 5.84, "RPBE": 7.38}, {"member": "C54-TiSi₂(131)", "rev-vdW-DF2": 4.95, "r²SCAN+rVV10": 5.65, "optB88-vdW": 4.9, "RPBE": 6.68}, {"member": "Co(0001)", "rev-vdW-DF2": 5.1, "r²SCAN+rVV10": 6.22, "optB88-vdW": 5.11, "RPBE": 6.75}, {"member": "CoAl(110)", "note": "It has a moment, but r²SCAN+rVV10 would make the whole slab a magnet. So that method ran without spin, and its energy includes rev-vdW-DF2's change with spin, of -0.00 eV.", "rev-vdW-DF2": 4.7, "r²SCAN+rVV10": 5.3, "optB88-vdW": 4.74, "RPBE": 6.06}, {"member": "CsCl-type RuSi(110)", "rev-vdW-DF2": 6.49, "r²SCAN+rVV10": 7.29, "optB88-vdW": 6.52, "RPBE": 8.25}, {"member": "Cu(111)", "rev-vdW-DF2": 7.57, "r²SCAN+rVV10": 8.07, "optB88-vdW": 7.56, "RPBE": 9.01}, {"member": "D0₂₃-ZrAl₃(110)", "rev-vdW-DF2": 6.33, "r²SCAN+rVV10": 7.1, "optB88-vdW": 6.16, "RPBE": 7.76}, {"member": "Ir(100)", "rev-vdW-DF2": 4.29, "r²SCAN+rVV10": 4.67, "optB88-vdW": 4.45, "RPBE": 6.08}, {"member": "Ir(111)", "rev-vdW-DF2": 4.33, "r²SCAN+rVV10": 4.77, "optB88-vdW": 4.48, "RPBE": 6.04}, {"member": "Ir(211)", "rev-vdW-DF2": 4.28, "r²SCAN+rVV10": 4.76, "optB88-vdW": 4.48, "RPBE": 6.19}, {"member": "IrAl(110)", "rev-vdW-DF2": 5.67, "r²SCAN+rVV10": 6.3, "optB88-vdW": 5.76, "RPBE": 7.06}, {"member": "Mo(110)", "rev-vdW-DF2": 3.64, "r²SCAN+rVV10": 4.17, "optB88-vdW": 3.69, "RPBE": 5.27}, {"member": "Mo₃Si(110)", "rev-vdW-DF2": 6.04, "r²SCAN+rVV10": 6.95, "optB88-vdW": 6.01, "RPBE": 7.51}, {"member": "Mo₅Si₃(110)", "rev-vdW-DF2": 5.62, "r²SCAN+rVV10": 6.26, "optB88-vdW": 5.68, "RPBE": 7.25}, {"member": "Ni(111)", "rev-vdW-DF2": 5.11, "r²SCAN+rVV10": 5.95, "optB88-vdW": 5.12, "RPBE": 6.68}, {"member": "NiAl(110)", "rev-vdW-DF2": 6.35, "r²SCAN+rVV10": 6.93, "optB88-vdW": 6.35, "RPBE": 7.79}, {"member": "NiSi(010)", "note": "It moves an atom of the slab by 1.0 Å, so it doesn't simply lie on the face as that was cut.", "rev-vdW-DF2": 5.87, "r²SCAN+rVV10": 6.48, "optB88-vdW": 5.85, "RPBE": 7.47}, {"member": "Pt(111)", "rev-vdW-DF2": 4.95, "r²SCAN+rVV10": 5.37, "optB88-vdW": 5.03, "RPBE": 6.59}, {"member": "RhAl(110)", "rev-vdW-DF2": 6.42, "r²SCAN+rVV10": 7.19, "optB88-vdW": 6.46, "RPBE": 7.86}, {"member": "Ru(0001)", "rev-vdW-DF2": 3.79, "r²SCAN+rVV10": 4.27, "optB88-vdW": 3.95, "RPBE": 5.6}, {"member": "Ru(10-11)", "rev-vdW-DF2": 3.55, "r²SCAN+rVV10": 4.0, "optB88-vdW": 3.76, "RPBE": 5.37}, {"member": "Ru(10-15)", "rev-vdW-DF2": 3.4, "r²SCAN+rVV10": 3.89, "optB88-vdW": 3.62, "RPBE": 5.37}, {"member": "RuAl(110)", "rev-vdW-DF2": 4.62, "r²SCAN+rVV10": 5.21, "optB88-vdW": 4.67, "RPBE": 6.08}, {"member": "ScSi(010)", "rev-vdW-DF2": 5.78, "r²SCAN+rVV10": 6.59, "optB88-vdW": 5.67, "RPBE": 7.37}, {"member": "TaSi₂(10-12)", "rev-vdW-DF2": 5.36, "r²SCAN+rVV10": 6.07, "optB88-vdW": 5.38, "RPBE": 7.1}, {"member": "TiSi(210)", "rev-vdW-DF2": 5.86, "r²SCAN+rVV10": 6.71, "optB88-vdW": 5.87, "RPBE": 7.61}, {"member": "ZrSi₂(021)", "rev-vdW-DF2": 6.15, "r²SCAN+rVV10": 6.9, "optB88-vdW": 6.05, "RPBE": 7.51}, {"member": "hexagonal MoSi₂(10-11)", "rev-vdW-DF2": 5.71, "r²SCAN+rVV10": 6.42, "optB88-vdW": 5.6, "RPBE": 7.14}, {"member": "tetragonal MoSi₂(110)", "rev-vdW-DF2": 5.17, "r²SCAN+rVV10": 5.83, "optB88-vdW": 5.17, "RPBE": 6.81}, {"member": "γ-TiAl(110)", "rev-vdW-DF2": 4.83, "r²SCAN+rVV10": 5.56, "optB88-vdW": 4.77, "RPBE": 6.49}, {"member": "θ-CuAl₂(001)", "rev-vdW-DF2": 5.99, "r²SCAN+rVV10": 6.73, "optB88-vdW": 5.75, "RPBE": 7.15}, {"member": "θ-CuAl₂(101)", "rev-vdW-DF2": 7.02, "r²SCAN+rVV10": 7.66, "optB88-vdW": 6.87, "RPBE": 8.7}], "agreement": {"margin": 0.05, "all methods but RPBE": {"on_each_member's_sign": {"agree": 35, "disagree": 0}, "on_each_pair's_order": {"agree": 553, "disagree": 17, "too_close_to_tell": 25}}, "all methods": {"on_each_member's_sign": {"agree": 35, "disagree": 0}, "on_each_pair's_order": {"agree": 532, "disagree": 28, "too_close_to_tell": 35}}, "r²SCAN+rVV10 against rev-vdW-DF2": {"on_each_member's_sign": {"agree": 35, "disagree": 0}, "on_each_pair's_order": {"agree": 568, "disagree": 6, "too_close_to_tell": 21}, "mean_difference": 0.672, "mean_absolute_difference_as_percent_of_the_mean_size": 12.4, "mean_absolute_difference_in_changes_between_members_as_percent_of_their_mean_size": 16.0}, "optB88-vdW against rev-vdW-DF2": {"on_each_member's_sign": {"agree": 35, "disagree": 0}, "on_each_pair's_order": {"agree": 562, "disagree": 8, "too_close_to_tell": 25}, "mean_difference": 0.00343, "mean_absolute_difference_as_percent_of_the_mean_size": 1.6, "mean_absolute_difference_in_changes_between_members_as_percent_of_their_mean_size": 11.3}, "RPBE against rev-vdW-DF2": {"on_each_member's_sign": {"agree": 35, "disagree": 0}, "on_each_pair's_order": {"agree": 546, "disagree": 16, "too_close_to_tell": 33}, "mean_difference": 1.59, "mean_absolute_difference_as_percent_of_the_mean_size": 29.4, "mean_absolute_difference_in_changes_between_members_as_percent_of_their_mean_size": 17.7}}}]}